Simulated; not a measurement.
{"formula": "BiCrO4", "space_group": "Cmcm", "property": "relaxed structure and formation energy", "method": {"name": "r²SCAN+U (U = 1 eV on Cr)", "program": "dft", "known_error": "On oxides and halides with a U in our tests, it missed measured formation enthalpies by 0.03 eV per atom and volumes by 1% on average. Its competing phases and elements may have used any of our builds. Put on one zero, their energies agreed within 0.13 meV per atom in nine of ten, but about one magnetic run in fifty ended in another state."}, "notes": ["The values with spin–orbit coupling rest on a further run, with no atom moved and the spins started along c. All the others leave it out. In our tests on four compounds of Pb, formation energies lay 0.12 eV per atom below measured enthalpies on average without the coupling, and 0.03 below with it.", "The hull is built from a list of measured and predicted phases of these elements, in the same method. Most of those were relaxed by a learned potential and then loosely by DFT, which in a few left the potential's cell as it was.", "The energies of the metals with a U, and of O₂, F₂ and Cl₂, each have a shift that is fitted to measured formation enthalpies.", "A label such as O1 counts that element's sites, in the structure's order.", "The formation energy is relative to rhombohedral Bi, Cr's fitted energy and O₂'s fitted energy.", "Its gap is called direct or indirect in the zone of the magnetic cell, which is twice as large as the crystal's primitive cell and folds its bands.", "r²SCAN+U can choose the wrong magnetic order, or give one to a crystal that really has none."], "caution": "Some of these results are doubtful; see the notes after them.", "values": {"formation_energy_eV_per_atom": -1.635, "energy_above_hull_meV_per_atom": 63, "band_gap_eV": 0.85, "gap_is_direct": false, "least_direct_gap_eV": 0.87, "density_g_per_cm3": 5.95, "volume_Å3_per_atom": 15.11, "magnetic_order": "antiferromagnetic", "kind_of_order_is_decided_in_this_method": true, "net_moment_μB_per_formula_unit": 0.0, "formation_energy_with_spin_orbit_eV_per_atom": -1.553, "band_gap_with_spin_orbit_eV": 0.9, "dimensions_of_bonding": 3, "is_polar": false, "nearest_neighbours_Å": {"Cr–O": 1.66, "Bi–O": 2.27}, "neighbours": {"Bi": "6 O (2 at 2.27, 2 at 2.36 and 2 at 2.45 Å)", "Cr": "4 O (2 at 1.66 and 2 at 1.74 Å) [CrO₄ tetrahedron, angles 93 to 114°]", "O1": "1 Cr at 1.74 Å and 2 Bi at 2.27 and 2.45 Å", "O2": "1 Cr at 1.66 Å and 1 Bi at 2.36 Å (Cr–O–Bi 132°)"}, "shortest_distances_of_other_pairs_Å": {"Bi–Cr": 3.09, "Bi–Bi": 3.9}, "lowest_mixture_of_other_formulas": [{"formula": "Bi6Cr2O15", "space_group": "Ccc2", "share_of_atoms": 0.575, "formation_energy_eV_per_atom": -1.566, "structure_is_from": "the Materials Project"}, {"formula": "CrO2", "space_group": "P4_2/mnm", "share_of_atoms": 0.25, "formation_energy_eV_per_atom": -2.077, "structure_is_from": "the Materials Project"}, {"formula": "Bi2Cr4O15", "space_group": "P-1", "share_of_atoms": 0.175, "formation_energy_eV_per_atom": -1.592}], "energy_above_that_mixture_meV_per_atom": 63}, "structure": {"cell": {"a": 7.343, "b": 6.756, "c": 7.308}, "sites": [["Bi", "4c", 0, 0.1004, 0.25], ["Cr", "4c", 0, 0.6427, 0.25], ["O", "8f", 0, 0.1792, 0.5778], ["O", "8g", 0.1895, 0.5096, 0.25]], "relaxed_in": "r²SCAN+U (U = 1 eV on Cr)", "before_relaxation": {"source": "a calculated one from the Open Quantum Materials Database", "space_group": "Cmcm", "cell": {"a": 7.259, "b": 6.481, "c": 7.236}, "sites": [["Bi", "4c", 0, 0.1059, 0.25], ["Cr", "4c", 0, 0.6256, 0.25], ["O", "8f", 0, 0.1946, 0.5704], ["O", "8g", 0.1924, 0.4789, 0.25]]}}, "notes_on_the_results": {"notes": ["DFT reaches this structure both by itself and after a learned potential has taken the relaxation's first steps. No distortion of lower symmetry was looked for, except any that an order of spins or orbitals brings, so the crystal may be unstable against one.", "Through its 6 O, Bi shares edges with 2 Bi and 1 Cr, and corners with 4 Cr. Through its 4 O, Cr shares an edge with 1 Bi, and corners with 4 Bi.", "Another structure of this formula, one built by analogy with a form of BiVO₄, in space group I4_1/a, lies 1 meV per atom below the crystal, which counts as a tie, and its volume is about 16% smaller.", "Occupations of the d shells' natural orbitals, out of 1 for each spin, with U = 1 eV on Cr: Cr, majority 0.96, 0.45, 0.43, 0.42, 0.39 and minority 0.38 × 2, 0.36, 0.33, 0.22.", "The electrons with a U may settle in several states, and this is the lowest that a search found in this cell.", "Spin–orbit coupling changes the gap by at most a third, and on average narrows the direct gaps by under a third of the least one, so the bands are taken not to be inverted by it.", "In our tests on oxides of tetravalent or pentavalent Cr, so narrow a gap in r²SCAN with a U was typically a quarter of HSE06's. So it may be several times too narrow, though the only one that we could set against measurement was too wide."]}, "run_times": {"relaxation_and_ground_state": ["The learned potential PET-OMat, first guess at the structure, which DFT may not use (12 atoms): 9 s on 4 vCPUs (AMD EPYC).", "r²SCAN+U single point, 14 runs: from 7 s (12 atoms, 108 k-points, light settings) to 17 s (12 atoms, 96 k-points, spin-polarised, light settings) on 4 vCPUs (AMD EPYC), summing to 3.2 min.", "r²SCAN+U single point, 13 runs (spin-polarised): from 7 s (24 atoms, 54 k-points, light settings) to 37 s (24 atoms, 256 k-points) on 16 vCPUs, summing to 3.1 min.", "r²SCAN+U search for the lowest filling of the orbitals, 3 runs (spin-polarised, light settings): from 15 s (24 atoms, 12 k-points) to 51 s (12 atoms, 16 k-points) on 4 vCPUs (AMD EPYC), summing to 96 s.", "r²SCAN+U relaxation, 3 runs (12 atoms, spin-polarised): from 16 s (216 k-points, 3 steps) to 18 s (96 k-points, 8 steps) on 16 vCPUs (AMD EPYC), summing to 50 s.", "r²SCAN+U single point with band energies, 3 runs (24 atoms, spin-polarised): from 15 s (32 k-points, bands at 15 k-points) to 66 s (256 k-points, bands at 124 k-points) on 16 vCPUs (AMD EPYC), summing to 1.9 min.", "r²SCAN+U+SOC single point with band energies, 2 runs (24 atoms, 32 k-points): 43 s (bands at 15 k-points) and 47 s (with a search for the band edges over many further k-points) on 16 vCPUs (AMD EPYC).", "Together these used 2.3 vCPU-hours."]}}